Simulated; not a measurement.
{"formula": "Li2BaPtCl8", "space_group": "P-1", "property": "relaxed structure and formation energy", "method": {"name": "r²SCAN+rVV10", "program": "dft"}, "notes": ["The values with spin–orbit coupling rest on a further run, with no atom moved. All the others leave it out.", "The hull is built from a list of measured and predicted phases of these elements, in the same method. Most of those were relaxed by a learned potential and then loosely by DFT, which in a few left the potential's cell as it was.", "In our tests the cohesive energies of 22 transition metals missed by 0.4 eV per atom on average, and a compound carries its elements' errors in proportion.", "A label such as Cl1 counts that element's sites, in the structure's order.", "The formation energy is relative to bcc Li, bcc Ba, fcc Pt and Cl₂ molecules.", "Our list of phases has no other structure of this formula, so none was compared.", "In our tests on compounds of Rh, Ir, Pd, Pt or Au with oxygen or a halogen, the gap in r²SCAN+rVV10 was typically 30 to 50% narrower than HSE06's, which may itself be too wide."], "structure": {"cell": {"a": 5.963, "b": 6.527, "c": 7.775, "alpha": 72.35, "beta": 84.08, "gamma": 87.48}, "sites": [["Li", "2i", 0.4839, 0.5178, 0.7932], ["Ba", "1a", 0, 0, 0], ["Pt", "1g", 0, 0.5, 0.5], ["Cl", "2i", 0.0565, 0.5167, 0.7879], ["Cl", "2i", 0.1848, 0.8266, 0.3751], ["Cl", "2i", 0.3295, 0.2963, 0.5016], ["Cl", "2i", 0.484, 0.777, 0.9453]], "relaxed_in": "r²SCAN+rVV10", "before_relaxation": {"source": "a calculated one from the Alexandria database", "space_group": "P-1", "cell": {"a": 6.179, "b": 6.951, "c": 8.326, "alpha": 68.67, "beta": 85.01, "gamma": 84.93}, "sites": [["Li", "2i", 0.4907, 0.5292, 0.8046], ["Ba", "1a", 0, 0, 0], ["Pt", "1g", 0, 0.5, 0.5], ["Cl", "2i", 0.0935, 0.4812, 0.7741], ["Cl", "2i", 0.1679, 0.8158, 0.374], ["Cl", "2i", 0.3241, 0.3096, 0.4703], ["Cl", "2i", 0.4448, 0.7716, 0.9482]]}}, "values": {"formation_energy_eV_per_atom": -1.708, "energy_above_hull_meV_per_atom": 75, "cohesive_energy_eV_per_atom": 3.55, "band_gap_eV": 1.67, "gap_is_direct": false, "least_direct_gap_eV": 1.76, "density_g_per_cm3": 3.65, "volume_Å3_per_atom": 23.9, "magnetic_order": "none", "formation_energy_with_spin_orbit_eV_per_atom": -1.712, "band_gap_with_spin_orbit_eV": 1.7, "least_direct_gap_with_spin_orbit_eV": 1.8, "dimensions_of_bonding": 3, "is_polar": false, "nearest_neighbours_Å": {"Pt–Cl": 2.32, "Li–Cl": 2.34, "Ba–Cl": 3.09}, "neighbours": {"Li": "4 Cl at 2.34 to 2.55 Å [LiCl₄, with angles of 95 to 144°]", "Ba": "10 Cl at 3.09 to 3.97 Å [2 more Cl at 4.10 Å]", "Pt": "6 Cl (2 at 2.32 and 4 at 2.33 Å) [PtCl₆ octahedron, angles 86 to 94°]", "Cl1": "1 Pt at 2.33 Å, 1 Li at 2.55 Å and 2 Ba at 3.29 and 3.97 Å", "Cl2": "1 Pt at 2.33 Å and 1 Ba at 3.09 Å", "Cl3": "1 Pt at 2.32 Å and 1 Li at 2.42 Å", "Cl4": "2 Li at 2.34 and 2.36 Å (85° apart) and 2 Ba at 3.22 and 3.58 Å"}, "shortest_distances_of_other_pairs_Å": {"Li–Li": 3.18, "Li–Pt": 3.66}, "lowest_mixture_of_other_formulas": [{"formula": "Li2PtCl6", "space_group": "R-3", "share_of_atoms": 0.75, "formation_energy_eV_per_atom": -1.368, "structure_is_from": "our own calculations"}, {"formula": "BaCl2", "space_group": "Pnma", "share_of_atoms": 0.25, "formation_energy_eV_per_atom": -3.03, "structure_is_from": "the Materials Project"}], "energy_above_that_mixture_meV_per_atom": 75}, "notes_on_the_results": {"notes": ["DFT reaches this structure both by itself and after a learned potential has taken the relaxation's first steps. No distortion of lower symmetry was looked for, except any that an order of spins or orbitals brings, so the crystal may be unstable against one.", "Through its 4 Cl, Li shares edges with 1 Li and 2 Ba, and corners with 2 Ba and 2 Pt. Through its 10 Cl, Ba shares edges with 4 Li, 4 Ba and 2 Pt, and corners with 4 Li and 2 Pt. Through its 6 Cl, Pt shares edges with 2 Ba, and corners with 4 Li and 2 Ba.", "No moments survive from a start with parallel spins.", "The band gap is indirect, from the zone-boundary point k = (0.5, 0.5, 0.5) to Γ. The least direct gap lies at Γ. Here k is in the reciprocal axes of the conventional cell."], "on_the_method": {"known_error": "On compounds with a large volume per atom in our tests, it missed measured formation enthalpies by 0.06 eV per atom and volumes by 1.7% on average. Its competing phases and elements may have used any of our builds. Put on one zero, their energies agreed within 0.13 meV per atom in nine of ten, but about one magnetic run in fifty ended in another state."}}, "run_times": {"relaxation_and_ground_state": ["The learned potential PET-MAD, first guess at the structure, which DFT may not use (12 atoms): 12 s on 4 vCPUs (AMD EPYC).", "r²SCAN+rVV10 single point, 3 runs (12 atoms): from 12 s to 25 s (both of those: 36 k-points, spin-polarised) on 16 vCPUs (Intel Xeon), summing to 50 s.", "r²SCAN+rVV10 single point (12 atoms, 24 k-points): 4 s on 4 vCPUs (AMD EPYC).", "r²SCAN+rVV10 relaxation, 3 runs (12 atoms): from 5 s (24 k-points, 7 steps) to 20 s (24 k-points, 2 steps) on 16 vCPUs, summing to 39 s.", "r²SCAN+rVV10 single point with band energies, 2 runs (12 atoms, 36 k-points): 5 s (bands at 29 k-points) and 9 s (bands at 101 k-points) on 16 vCPUs (Intel Xeon).", "r²SCAN+rVV10+SOC single point with band energies (12 atoms, 24 k-points, bands at 13 k-points): 5 s on 16 vCPUs (AMD EPYC).", "Together these used 30 vCPU-minutes."]}}